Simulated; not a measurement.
{"formula": "Li4BaYb2As4", "space_group": "Immm", "property": "magnetic ground state among collinear orders", "method": {"name": "r²SCAN", "program": "dft", "known_error": "On compounds of Ce, Yb and the actinides in our tests, it told rightly whether a magnet has a net moment or is an antiferromagnet in 29 of 41, and gave moments to 30 of 43 that have no magnetic order. Its competing phases and elements may have used any of our builds. Put on one zero, their energies agreed within 0.13 meV per atom in nine of ten, but about one magnetic run in fifty ended in another state."}, "notes": ["The moments are spins alone, and a site's is that within a sphere whose radius is about 0.4 of its atom's shortest bond.", "The values with spin–orbit coupling rest on a further run, with no atom moved and the spins started along c. All the others leave it out.", "r²SCAN binds trivalent Yb too weakly, by about 0.6 eV for each Yb atom beyond its usual error, and divalent YbCl₂ by 0.4, in our tests against measurement."], "caution": "Some of these results are doubtful; see the notes after them.", "values": {"magnetic_order": "ferromagnetic", "kind_of_order_is_decided_in_this_method": false, "net_moment_μB_per_formula_unit": 0.36, "magnetisation_T": 0.018, "site_moments_μB": {"Yb": 0.22}, "spin_polarisation_at_fermi_level_percent": -88, "with_spin_orbit": {"sizes_of_spin_moments_μB": {"Yb": 0.11}, "net_spin_moment_μB_per_formula_unit": 0.21}, "without_it_on_the_same_k_points": {"sizes_of_spin_moments_μB": {"Yb": 0.22}, "net_spin_moment_μB_per_formula_unit": 0.32}, "list_of_orders": [{"order": "spins opposed in none of the Yb–Yb pairs at 3.55 Å, none at 4.22 Å and half at 5.72 Å", "energy_meV_per_magnetic_atom": -0.3}, {"order": "parallel spins", "energy_meV_per_magnetic_atom": 0}, {"order": "spins opposed in none of the Yb–Yb pairs at 3.55 Å, none at 4.22 Å and all at 5.72 Å", "energy_meV_per_magnetic_atom": 0.1}, {"order": "spins opposed in all of the Yb–Yb pairs at 3.55 Å, all at 4.22 Å and half at 5.72 Å", "energy_meV_per_magnetic_atom": 1.8}]}, "structure": {"cell": {"a": 4.219, "b": 7.546, "c": 14.583}, "sites": [["Li", "8l", 0, 0.3067, 0.3177], ["Ba", "2a", 0, 0, 0], ["Yb", "4j", 0.5, 0, 0.3783], ["As", "4h", 0, 0.1743, 0.5], ["As", "4i", 0, 0, 0.2287]], "relaxed_in": "r²SCAN", "starting_structure": "a calculated one from the Open Quantum Materials Database"}, "ground_state": {"method": "r²SCAN", "program": "dft", "energy_above_hull_meV_per_atom": 42}, "notes_on_the_results": {"notes": ["By their coarse meshes of k-points, the list's energies can be several meV off.", "The polarisation is averaged over about 0.1 eV, and is negative since it favours the minority spin.", "The magnetic order is undecided, since the lowest states are too close to rank with confidence. One of them has opposed spins and no net moment, and the values are for another. DFT often gives a metal weak moments that the real one lacks, so this one's may not be real.", "No state is clearly lower than this one, of those found from nine collinear starts. The list's distances and energies, per Yb, are from rougher runs with fewer k-points, on the structure relaxed from parallel spins. With the full k-points, and relaxed only where that promised a gain, the best other state lies 0.1 meV per Yb lower. That is so slight that parallel spins are shown by convention. The list leaves out further states, from +2.1 up.", "r²SCAN puts ytterbium's filled 4f states too high, which often closes a gap, and then makes its magnetic order and spin polarisation unreliable.", "Spin–orbit coupling takes the ground state's density of states at the Fermi level from 0.55 to 1.86 per eV per atom. So large a change may come from a sharp peak, and is then unreliable.", "Its moment on Yb probably comes from its 4f states lying too high, since divalent Yb has none."]}}